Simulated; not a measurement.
{"formula": "MgSO4", "space_group": "Cmcm", "property": "band gap's change with temperature", "method": {"name": "the non-adiabatic theory of Allen, Heine and Cardona, with r²SCAN's electrons and harmonic phonons from displaced atoms in a supercell, and a learned potential's thermal expansion", "program": "VASP 6.6.1, with our DFT code for the Born charges, the electronic permittivity and the expansion's effect on the gap; UPET 0.3.1 for the learned potentials; phonopy 4.13.0 to test the phonons; and our own scripts for the force constants, the longest polar waves, Fröhlich's estimate and the expansion", "known_error": "In our tests on tetrahedral group IV, III–V and II–VI semiconductors, 12 slopes near 300 K were typically 12% off measurement, mostly too gentle, and 15 zero-point shifts 40% off (most against the values in Miglio et al., arXiv:2011.12765), mostly too large in size, but other crystals may err far more: in LiH the method missed nearly all of the gap's measured fall from 0 to 300 K."}, "notes": ["Each shift, and each change of the cell, is from the static crystal, whose atoms are at rest. A band edge's shift is positive upward in energy. The edges' wave vectors are the ground state's, and a real or warm crystal may order its valleys otherwise. Excitons, spin–orbit coupling and the phonons' anharmonicity are left out.", "The thermal expansion is by the quasi-harmonic approximation to first order, in the learned potential PET-OMAD, on a structure that the potential relaxed and DFT didn't. Its strains are put on the cell that is given, and DFT gives their effect on the gap.", "Such potentials' expansions are typically 10 to 20% off measurement, and sometimes far more, and they often err on which axis expands more.", "The phonons were calculated in one supercell, of 192 atoms and with one wave vector for its electrons, and interpolated to a mesh of 16×16×12, with a correction for longer polar waves.", "A broadening of the levels by 20 meV leaves the polar phonons' part of the slope unsure by about 20%, and usually too steep.", "Fröhlich's binding, αħω, is what the field of the polar phonons alone would give a carrier at its band edge, and is only for comparison. Its mass is the square of the mean of √m over directions and over the edge's bands, a polar phonon's energy from the edge.", "A band edge's k is in the reciprocal vectors of the cell that is given.", "The gap at 300 K is the ground state's gap plus the shift, so it has that gap's error.", "The remaining notes are on the crystal's structure and ground state.", "The gap in r²SCAN is typically 20 to 30% too narrow, by our tests."], "values": {"slope_at_300_K_meV_per_K": -1.18, "zero_point_shift_meV": -851, "shift_at_300_K_meV": -1036, "change_from_0_to_300_K_meV": -185, "band_gap_at_300_K_in_r²SCAN_eV": 5.56, "by_vibrations_at_a_fixed_lattice": {"slope_at_300_K_meV_per_K": -0.96, "zero_point_shift_meV": -784, "shift_at_300_K_meV": -929}, "by_thermal_expansion": {"slope_at_300_K_meV_per_K": -0.22, "zero_point_shift_meV": -67, "shift_at_300_K_meV": -106}, "valence_edge_at_a_fixed_lattice": {"at": "the zone-boundary point k = (0, 1, 0)", "slope_at_300_K_meV_per_K": 0.5, "zero_point_shift_meV": 454, "shift_at_300_K_meV": 530}, "conduction_edge_at_a_fixed_lattice": {"at": "Γ", "slope_at_300_K_meV_per_K": -0.46, "zero_point_shift_meV": -329, "shift_at_300_K_meV": -400}, "frohlich_coupling": {"hole": 5.2, "electron": 2.4}, "frohlich_binding_meV": {"hole": 378, "electron": 176}, "frohlich_mass_m_e": {"hole": 2.3, "electron": 0.5}, "mean_electronic_permittivity": 2.5, "mean_static_permittivity": 6.5, "mean_polar_phonon_meV": 73, "mean_phonon_meV": 65, "rms_displacement_along_one_axis_pm": {"O": {"0 K": 5.7, "300 K": 8.6}, "Mg": {"0 K": 5.3, "300 K": 8.1}, "S": {"0 K": 3.9, "300 K": 6.6}}, "volume_change_in_a_learned_potential_percent": {"0 K": 1.25, "300 K": 2.05}, "axes_change_at_300_K_in_a_learned_potential_percent": {"a": 0.53, "b": 0.45, "c": 1.05}}, "measured": ["Measured on MgSO4 (phase not stated): static permittivity 8.2 (293 K, at 500 kHz).", "Measured on MgSO4 (phase not stated): static permittivity 8.2 (298 K)."], "structure": {"cell": {"a": 5.184, "b": 7.899, "c": 6.464}, "sites": [["Mg", "4a", 0, 0, 0], ["S", "4c", 0, 0.351, 0.25], ["O", "8f", 0, 0.2493, 0.0621], ["O", "8g", 0.2346, 0.4622, 0.25]], "relaxed_in": "r²SCAN", "starting_structure": "a measured one from the Crystallography Open Database"}, "ground_state": {"method": "r²SCAN", "program": "our DFT code", "energy_above_hull_meV_per_atom": 0, "band_gap_eV": 6.59, "magnetic_order": "none"}, "notes_on_the_results": {"notes": ["Relaxed again for the vibrations, in the same cell, the atoms move by up to 0.01 Å.", "A second learned potential, PET-MAD, gives its own expansion, likewise of a structure that it relaxed, which moves the gap by −64 meV at 0 K and −96 meV at 300 K, with a slope of −0.186 meV/K.", "Halving that mesh moves the shifts at 0 and 300 K by 24 and 20 meV, and the slope by 0.02 meV/K.", "In VASP's runs for the vibrations, the gap between the wave vectors of the ground state's edges is 6.60 eV before any shift."]}, "run_times": {"this_property": ["Our DFT code, r²SCAN single point (12 atoms, 72 k-points): 6 s on 4 vCPUs (AMD EPYC).", "Our DFT code, r²SCAN DFPT permittivity and Born charges with their ground state (12 atoms, 72 k-points, further k-points of its own for the field's response): 6 s on 16 vCPUs (AMD EPYC).", "The learned potential PET-OMAD, relaxation, and quasi-harmonic phonons in supercells (12-atom unit cell): 96 s on 4 vCPUs (AMD EPYC).", "Our DFT code, r²SCAN single point, 7 runs (12 atoms, 320 k-points): 9 to 11 s each on 4 vCPUs (AMD EPYC), summing to 72 s.", "Our DFT code, r²SCAN single point with band energies, 10 runs (12 atoms): from 4 s (72 k-points, bands at 4 k-points) to 9 s (60 k-points, bands at 54 k-points) on 4 vCPUs (AMD EPYC), summing to 73 s.", "The learned potential PET-MAD, relaxation, and quasi-harmonic phonons in supercells (12-atom unit cell): 2.4 min on 4 vCPUs (AMD EPYC)."]}}